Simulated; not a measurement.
{"formula": "LiPtIn2", "space_group": "Fm-3m", "property": "plasma frequency and Fermi velocity", "method": {"name": "r²SCAN", "program": "The DFT code and BoltzTraP2 26.3.1", "known_error": "In our tests on 28 metals, its plasma frequencies missed the measured ones by 13% in the median and were mostly too high, most of all in the magnets Fe and FeSn, at 1.7 and 2.6 times the measured."}, "notes": ["BoltzTraP2 interpolated the bands from 104 irreducible k-points. The sums over the Fermi surface are at 300 K, without spin–orbit coupling. The plasma frequency is Drude's, unscreened. All electrons are taken to have one mean free path λ, which isn't calculated. Correlations that make electrons heavier are left out."], "values": {"plasma_frequency_eV": 7.33, "rms_fermi_velocity_1e5_m_per_s": 12.6, "resistivity_times_mean_free_path_1e-16_ohm_m2": 11.9}, "structure": {"cell": {"a": 6.542}, "sites": [["Li", "4a", 0, 0, 0], ["Pt", "4b", 0.5, 0.5, 0.5], ["In", "8c", 0.25, 0.25, 0.25]], "relaxed_in": "r²SCAN", "starting_structure": "a calculated one from the Materials Project"}, "ground_state": {"method": "r²SCAN", "program": "dft", "energy_above_hull_meV_per_atom": 21, "magnetic_order": "none"}, "notes_on_the_results": {"notes": ["On their own k-mesh, these sums have 0.23 states per eV and atom at the Fermi level."]}, "run_times": {"this_property": ["r²SCAN single point with band energies, 3 runs (4 atoms, 9×9×9 k-mesh): from 6 s (bands at 45 k-points) to 12 s (bands at 320 k-points) on 4 vCPUs (AMD EPYC), summing to 26 s.", "BoltzTraP2, band interpolation and Boltzmann transport, 2 runs (4 atoms): 7 s (3 bands, 45 irreducible k-points) and 11 s (4 bands, 104 irreducible k-points) on 4 vCPUs (AMD EPYC).", "Together these used 2.9 vCPU-minutes."]}}